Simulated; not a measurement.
{"formula": "RuAgSn4", "space_group": "I4/mcm", "property": "electric field gradients and quadrupole couplings", "method": {"name": "r²SCAN", "program": "dft", "known_error": "In our tests on 74 crystals, 83 quadrupole couplings of various elements lay typically 10% from the measured ones, and within 25% four times in five, though small ones can be far off."}, "notes": ["The gradients are for atoms at rest. Vzz is the tensor's principal value of largest size. A coupling is the size of eQVzz/h, for the isotope's tabulated quadrupole moment Q (Stone, IAEA, INDC(NDS)-0833, 2021).", "Spin–orbit coupling is left out, which can move the gradients at and beside Sn. In our tests it moved some heavy elements' by next to nothing, and Bi's in Bi₂Se₃ by over half.", "The remaining notes are on the crystal's structure and ground state.", "r²SCAN puts grey tin, the reference for Sn, about 0.1 eV per atom too far below white tin, the metal (against the real difference in Mehl et al., arXiv:2010.07168). So a metal's formation energy can be about 0.1 eV too high for each Sn atom, as our fit to measured intermetallics also finds, with a wide scatter. That changes its energy above the hull only where elemental Sn is a competing phase."], "caution": "Some of these results are doubtful; see the notes after them.", "structure": {"cell": {"a": 6.698, "c": 11.449}, "sites": [["Ru", "4a", 0, 0, 0.25], ["Ag", "4c", 0, 0, 0], ["Sn", "16l", 0.1568, 0.6568, 0.1402]], "relaxed_in": "r²SCAN", "starting_structure": "a calculated one, made by putting other elements into a structure from the Materials Project or the Crystallography Open Database and relaxing it with the learned potential PET-OMat"}, "values": {"sites": {"Ru": {"Vzz_1e21_V_per_m2": 1.38, "asymmetry": 0.0, "Vzz_axis": "along c (towards a neighbouring Ag)", "isotope": "101Ru", "quadrupole_coupling_size_MHz": 15.4, "highest_NQR_line_MHz": 4.61}, "Ag": {"Vzz_1e21_V_per_m2": -9.97, "asymmetry": 0.0}, "Sn": {"Vzz_1e21_V_per_m2": 11.8, "asymmetry": 0.64}}}, "ground_state": {"method": "r²SCAN", "program": "dft", "energy_above_hull_meV_per_atom": 56, "magnetic_order": "none"}, "notes_on_the_results": {"notes": ["At Ru, a coarser mesh of k-points changes the gradient by 10%.", "By Löwdin's projections, Ru's d orbitals hold 7.63 electrons, and dxy + dx²−y² − (dxz + dyz)/2 − dz² is −0.09, with z along the axis of Vzz. These counts move charge from anions to cations, so they compare only between sites with like neighbours, and to about 0.03 electron. A positive imbalance makes Vzz more positive, but uneven p orbitals, which aren't counted, often outweigh it.", "At Ag and Sn, a coarser mesh of k-points may change the gradient by up to a quarter, or by 0.04 × 10²¹ V/m² where it is small."]}, "run_times": {"this_property": ["r²SCAN single point with electric field gradients (12 atoms, 800 k-points): 13 s on 16 vCPUs (AMD EPYC).", "r²SCAN single point with electric field gradients (12 atoms, 432 k-points): 25 s on 4 vCPUs (AMD EPYC).", "r²SCAN single point (12 atoms, 432 k-points): 37 s on 4 vCPUs (AMD EPYC).", "Together these used 7.6 vCPU-minutes."]}}